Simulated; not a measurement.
{"formula": "TlScGeSe3", "space_group": "P2_1/m", "property": "Bader charges", "method": {"name": "r²SCAN+rVV10, with Bader's analysis of the density", "program": "our DFT code", "known_error": "In our tests on over 100 crystals, our DFT code's and VASP's mean charges of an element differed by 0.01 e in the median, and by about 0.3 e at most, in perchlorates, where our DFT code's match a calculation with all the electrons."}, "notes": ["Sites are numbered by element in the order of the structure's list, and are given only where an element's atoms differ by 0.05 e or more.", "A Bader charge is not an oxidation state: in a salt it's usually smaller, and in an alloy it also counts how the atoms share the space.", "Our own script averages the atoms' charges, and gives any maximum of the density on a bond between two like atoms of a non-metal or metalloid to those atoms.", "The values leave out spin–orbit coupling.", "The remaining notes are on the crystal's structure and ground state.", "Without spin–orbit coupling, a narrow gap in r²SCAN+rVV10 of a compound of Sb, Te, Hg or Tl can be too wide as well as too narrow."], "structure": {"cell": {"a": 8.301, "b": 3.856, "c": 10.505, "beta": 108.2}, "sites": [["Tl", "2e", 0.2315, 0.25, 0.2735], ["Sc", "2e", 0.6336, 0.25, 0.1547], ["Ge", "2e", 0.1335, 0.25, 0.5579], ["Se", "2e", 0.1226, 0.25, 0.7894], ["Se", "2e", 0.6075, 0.25, 0.8952], ["Se", "2e", 0.6526, 0.25, 0.4194]], "relaxed_in": "r²SCAN+rVV10", "starting_structure": "a calculated one from the Open Quantum Materials Database"}, "values": {"mean_charges_e": {"Tl": 0.6, "Sc": 1.79, "Ge": 0.59, "Se": -0.99}, "charges_of_unlike_sites_e": {"Se1": -0.98, "Se2": -1.18, "Se3": -0.83}, "mean_basin_volumes_Å3": {"Tl": 30.2, "Sc": 10.7, "Ge": 18.4, "Se": 32.6}}, "ground_state": {"method": "r²SCAN+rVV10", "program": "our DFT code", "energy_above_hull_meV_per_atom": 11, "magnetic_order": "none"}, "run_times": {"this_property": ["Our DFT code, r²SCAN+rVV10 single point with Bader charges (12 atoms, 120 k-points): 19 s on 16 vCPUs (Intel Xeon)."]}}